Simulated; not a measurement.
{"formula": "Zr5NbRu4", "space_group": "P4/mmm", "property": "optical response and colour of a metal", "method": {"name": "r²SCAN", "program": "dft", "known_error": "In our tests on 21 metals, its reflectance near 633 nm missed the measured one by 4 percentage points in the median, but by 19 to 28 in copper, TiN and AuAl₂, and in an earlier test by 38 in VN."}, "notes": ["The spectrum is that of independent particles, without local fields or spin–orbit coupling. The free electrons' damping isn't calculated, but taken as 0.1 eV. The transitions between bands are smeared by 0.1 eV, and their lifetimes, which would smooth peaks and dips, are left out.", "A reflectance is a flat surface's at normal incidence, and the colour is that of its mirror reflection in daylight. They and ε are means over polarisations. The film is free-standing and has that mean ε, and the sunlight is AM1.5G. The sphere is far smaller than the wavelength, and a value for a range is a mean over photon energy. The dip is the lowest clear local minimum from 390 to 750 nm, and its place is only rough.", "The lowest plasmon is taken as the first energy at which ε₁ rises through zero with an ε₂ under 2, or under 5 if that zero is sharp. The strongest peak of energy loss can lie far higher. Over 8 eV ε₁ often grazes zero, so the plasmon can be many eV wide, and another zero could have counted. Its energy hasn't been tested against measurement."], "values": {"unscreened_plasma_energy_of_free_electrons_eV": 4.37, "least_unscreened_plasma_energy_over_polarisations_eV": 3.32, "polarisation_of_plasmon_and_onset": "across c", "lowest_plasmon_eV": 11.44, "interband_onset_eV": null, "reflectance_percent": {"450 nm": 50, "550 nm": 52, "633 nm": 56, "650 nm": 57}, "permittivity_at_633_nm": {"ε1": 1.5, "ε2": 25}, "dip_in_reflectance": {"wavelength_nm": 400, "reflectance_percent": 50}, "interband_ε2": {"0.5 eV": 58, "0.75 eV": 51, "1 eV": 36, "1.25 eV": 32, "1.5 eV": 26, "2 eV": 24, "3 eV": 19, "5 eV": 14}, "colour_CIELAB": {"L*": 78, "a*": 2, "b*": 3, "C*": 4}, "sunlight_absorbed_by_an_opaque_piece_percent": 41, "daylight_through_a_10_nm_film_percent": 21, "width_of_hyperbolic_range_eV": 0.0, "absorption_of_a_small_sphere_in_water_um2_per_um3": {"400 to 700 nm": 12, "700 to 1350 nm": 4.6}, "mean_interband_ε2_from_800_to_2500_nm": 39}, "structure": {"cell": {"a": 3.263, "c": 16.829}, "sites": [["Zr", "1a", 0, 0, 0], ["Zr", "2g", 0, 0, 0.1943], ["Zr", "2g", 0, 0, 0.3877], ["Nb", "1d", 0.5, 0.5, 0.5], ["Ru", "2h", 0.5, 0.5, 0.0968], ["Ru", "2h", 0.5, 0.5, 0.2901]], "relaxed_in": "r²SCAN", "starting_structure": "a calculated one from the Alexandria database"}, "ground_state": {"method": "r²SCAN", "program": "dft", "energy_above_hull_meV_per_atom": 26, "magnetic_order": "none"}, "notes_on_the_results": {"notes": ["The free electrons' plasma energy is 4.37 eV (4.8 across c and 3.3 along c). The plasmon is given for light polarised across c, where the crystal conducts best. That polarisation's ε₁ first rises through zero at 1.61 eV, but with an ε₂ of 26 that is too damped to count as a plasmon. The lowest zero that is sharp, or has little loss, is the plasmon at 11.44 eV.", "For light polarised across c, the ε₂ of the transitions between bands is already over 1 at 0.3 eV, the lowest energy that is looked at, so no onset is given. A clear window, in which it stays under 1 just above the plasmon, is looked for only where the plasmon lies under 5 eV.", "At 633 nm, depending on the polarisation, it reflects 55% across c and 58% along c, a contrast of 3 points.", "The absorption of a small sphere of it in water has no strong, clear peak between 0.5 and 5 eV, but rises to 38 μm² per μm³ by 5 eV. The sphere's plasmon needs ε₁ near −3.5 and a small ε₂.", "From 0.91 eV to 1.60 eV, ε₁ is negative for one polarisation and positive for another, and that is the widest of several such stretches. But to count as hyperbolic it has to be larger in size than ε₂ in both, and no such range is 0.05 eV wide. Within that stretch it comes nearest at 1.35 eV, where ε is −5.2 + 29i across c and 5.5 + 29i along c."]}, "run_times": {"this_property": ["r²SCAN single point with independent-particle optics (10 atoms, 507 k-points, 173 bands, k·p interpolation between the k-points): 2.2 min on 4 vCPUs (AMD EPYC)."]}}